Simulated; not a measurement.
{"formula": "BaAg2BS4", "space_group": "I-42m", "property": "relaxed structure and formation energy", "method": {"name": "r²SCAN", "program": "dft", "known_error": "On compounds other than oxides and halides in our tests, it missed measured formation enthalpies by 0.06 eV per atom and volumes by 1.6% on average. Its competing phases and elements may have used any of our builds. Put on one zero, their energies agreed within 0.13 meV per atom in nine of ten, but about one magnetic run in fifty ended in another state."}, "notes": ["A learned potential took the relaxation's first steps, and DFT finished it. No distortion of lower symmetry was looked for, except any that an order of spins or orbitals brings, so the crystal may be unstable against one.", "The hull is built from a list of measured and predicted phases of these elements, in the same method. Most of those were relaxed by a learned potential and then loosely by DFT, which in a few left the potential's cell as it was.", "In our tests the cohesive energies of 22 transition metals missed by 0.4 eV per atom on average, and a compound carries its elements' errors in proportion.", "The states at the Fermi level are averaged over about 0.1 eV.", "Our list of phases has no other structure of this formula, so none was compared."], "structure": {"cell": {"a": 6.545, "c": 7.692}, "sites": [["Ag", "4d", 0, 0.5, 0.25], ["Ba", "2a", 0, 0, 0], ["B", "2b", 0, 0, 0.5], ["S", "8i", 0.1746, 0.1746, 0.3627]], "relaxed_in": "r²SCAN", "before_relaxation": {"source": "a calculated one from the Alexandria database", "space_group": "I-42m", "cell": {"a": 6.572, "c": 7.808}, "sites": [["Ag", "4d", 0, 0.5, 0.25], ["Ba", "2a", 0, 0, 0], ["B", "2b", 0, 0, 0.5], ["S", "8i", 0.1735, 0.1735, 0.3637]]}}, "values": {"formation_energy_eV_per_atom": -0.86, "energy_above_hull_meV_per_atom": 16, "cohesive_energy_eV_per_atom": 4.08, "band_gap_eV": 0.0, "states_at_fermi_level_per_eV_per_atom": 0.46, "unenhanced_sommerfeld_coefficient_mJ_per_K2_per_mol_of_atoms": 1.09, "density_g_per_cm3": 4.96, "volume_Å3_per_atom": 20.59, "magnetic_order": "none", "dimensions_of_bonding": 3, "is_polar": false, "nearest_neighbours_Å": {"B–S": 1.93, "Ag–S": 2.57, "Ba–S": 3.19}, "neighbours": {"Ag": "4 S at 2.57 Å [AgS₄, with angles of 97 and 141°]", "Ba": "8 S (4 at 3.19 and 4 at 3.22 Å) [BaS₈ triangular dodecahedron]", "B": "4 S at 1.93 Å", "S": "1 B at 1.93 Å, 2 Ag at 2.57 Å and 2 Ba at 3.19 and 3.22 Å"}, "shortest_distances_of_other_pairs_Å": {"Ag–Ba": 3.8, "Ag–Ag": 3.85}, "lowest_mixture_of_other_formulas": [{"formula": "Ag2S", "space_group": "Cmcm", "share_of_atoms": 0.312, "formation_energy_eV_per_atom": -0.125, "structure_is_from": "the Materials Project"}, {"formula": "Ba7B4S13", "space_group": "C2/c", "share_of_atoms": 0.3, "formation_energy_eV_per_atom": -1.745, "structure_is_from": "the Materials Project"}, {"formula": "BaB2S4", "space_group": "Cc", "share_of_atoms": 0.263, "formation_energy_eV_per_atom": -1.154, "structure_is_from": "the Materials Project"}, {"formula": "AgS2", "space_group": "Pa-3", "share_of_atoms": 0.125, "formation_energy_eV_per_atom": -0.08, "structure_is_by_analogy": true}], "energy_above_that_mixture_meV_per_atom": 16}, "notes_on_the_results": {"notes": ["Through its 4 S, Ag shares edges with 4 Ba, and corners with 4 Ag (Ag–S–Ag 129°) and 4 B. Through its 8 S, Ba shares edges with 8 Ag and 2 B, and corners with 8 Ba and 4 B. Through its 4 S, B shares edges with 2 Ba, and corners with 8 Ag and 4 Ba.", "The formation energy is relative to fcc Ag, bcc Ba, α-rhombohedral B and orthorhombic S₈.", "No lower state came from starting with parallel or opposed spins."]}, "run_times": {"relaxation_and_ground_state": ["The learned potential PET-MAD, first guess at the structure, which DFT may not use (8 atoms): 15 s on 4 vCPUs (Intel Xeon).", "r²SCAN single point, 9 runs: from 9 s (8 atoms, 192 k-points, light settings) to 21 s (16 atoms, 96 k-points, spin-polarised, light settings) on 4 vCPUs (AMD EPYC), summing to 2.2 min.", "r²SCAN single point, 2 runs (16 atoms, 96 k-points, spin-polarised, light settings): 9 to 11 s each on 16 vCPUs (AMD EPYC).", "r²SCAN relaxation (8 atoms, 6×6×6 k-mesh, 5 steps): 19 s on 4 vCPUs (AMD EPYC).", "r²SCAN single point with band energies (8 atoms, 7×7×7 k-mesh, bands at 145 k-points): 9 s on 16 vCPUs (AMD EPYC).", "Together these used 19 vCPU-minutes."]}}